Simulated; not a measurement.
{"formula": "Cu2Al2SeS3", "space_group": "C2", "property": "point defect", "of": {"defect": "Nd on Cu's site"}, "method": {"name": "HSE06 supercell at one k-point, with the atoms held where r²SCAN left them after a search in PBEsol, and corrected for its size, with the 4f electrons of Nd held in the core, as many as Nd³⁺ has", "program": "VASP 6.6.1, with our DFT code for the band gap and the permittivities, and pydefect 0.10.1 for the correction", "known_error": "This sort of defect wasn't checked systematically, but donors' levels deeper than 0.1 eV were 0.3 eV from measured ones on average, and anion vacancies' 0.5 eV; any level at which the 4f shell of Nd gains or loses an electron is missing, and so is any charge that needs one."}, "notes": ["Charges from +2 to −4 were calculated, in a supercell of 48 atoms whose images lie 10.0 Å apart. There, at one mean-value k-point, away from Γ, VASP relaxed 25 defect structures with PBEsol, and then, with r²SCAN, the best at each charge that the defect held. A relaxation stops, often at its first step in the second functional, once it is predicted to gain under 4 meV more in the first or 8 meV in the second, and that gain is counted. One that runs out of steps may have up to 50 meV left. The size correction (after Kumagai and Oba) uses a static permittivity of 8.1 to 8.4 by axis.", "Only the nearest neighbours are listed, so longer bonds may be left out.", "The remaining notes are on the crystal's structure and ground state.", "r²SCAN puts Cu's and Ag's filled d levels too high, so such a compound's gap is typically 0.6 to 1.1 eV too narrow, and can close."], "caution": "Some of these results are doubtful; see the notes after them.", "structure": {"cell": {"a": 11.871, "b": 5.365, "c": 5.369, "beta": 116.57}, "sites": [["Cu", "4c", 0.1321, 0, 0.8676], ["Al", "4c", 0.1274, 0.5205, 0.3839], ["Se", "2a", 0, 0.2625, 0], ["S", "2b", 0, 0.7578, 0.5], ["S", "4c", 0.2501, 0.2652, 0.7413]], "relaxed_in": "r²SCAN", "starting_structure": "a calculated one from the Open Quantum Materials Database"}, "values": {"host_band_gap_eV": 2.85, "stable_charges": [2, 1, 0, -1, -2], "transition_levels": [{"charges": "+2/+1", "above_valence_band_eV": 1.5, "below_conduction_band_eV": 1.35}, {"charges": "+1/0", "above_valence_band_eV": 1.82, "below_conduction_band_eV": 1.03}, {"charges": "0/-1", "above_valence_band_eV": 2.72, "below_conduction_band_eV": 0.13}, {"charges": "-1/-2", "above_valence_band_eV": 2.79, "below_conduction_band_eV": 0.06}]}, "ground_state": {"method": "r²SCAN", "program": "our DFT code", "energy_above_hull_meV_per_atom": 5, "magnetic_order": "none"}, "notes_on_the_results": {"notes": ["VASP then ran HSE06 on five of the defect's structures and on the perfect cell, with the atoms held. Those are the states that were stable in r²SCAN or might become so, and the hybrid hasn't tested any other charge. The valence-band top is the perfect cell's highest level, moved by r²SCAN's step from its k-point to the true top, and the gap of 2.8 eV is HSE06's by our DFT code.", "As the Fermi level rises through the gap, the defect's charge goes from +2 to +1, then 0, then −1, then −2. (+2/+1) lies 1.50 eV above the valence-band top and 1.35 eV below the conduction-band bottom. (+1/0) lies 1.82 eV above the valence-band top and 1.03 eV below the conduction-band bottom. (0/−1) lies 2.72 eV above the valence-band top and 0.13 eV below the conduction-band bottom. (−1/−2) lies 2.79 eV above the valence-band top and 0.06 eV below the conduction-band bottom.", "Counting from the valence-band top, the study from r²SCAN's energies, in the same gap, has (+2/+1) at 1.57 eV; (+1/0) at 1.95 eV; (0/−1) at 2.77 eV.", "At a charge of +2, it has 3 S at 2.63 to 2.68 Å and 1 Se at 2.90 Å, where Cu had 3 S at 2.30 Å and 1 Se at 2.44 Å, and lies 0.5 Å off the site. At a charge of +1, with one unpaired electron and 62% of the atoms' spin on one Nd, it has 3 S at 2.64 to 2.75 Å, 1 Se at 2.97 Å and 1 Cu at 3.22 Å, where Cu had 3 S at 2.30 Å and 1 Se at 2.44 Å, and lies 0.6 Å off the site. At a charge of 0, it has 3 S at 2.65 to 2.74 Å, 1 Se at 3.00 Å, 2 Al at 3.10 Å and 1 Cu at 3.23 Å, where Cu had 3 S at 2.30 Å and 1 Se at 2.44 Å, and lies 0.7 Å off the site. At a charge of −1, with one unpaired electron and 54% of the atoms' spin on one Nd and one Al, it has 3 S at 2.67 to 2.76 Å, 1 Se at 2.98 Å and 2 Al at 3.12 Å, where Cu had 3 S at 2.30 Å and 1 Se at 2.44 Å, and lies 0.7 Å off the site, and 2 S atoms have moved 0.6 to 0.7 Å away from the defect's site. At a charge of −2, it has 3 S at 2.66 to 2.87 Å, 1 Se at 2.87 Å and 2 Al at 3.16 Å, where Cu had 3 S at 2.30 Å and 1 Se at 2.44 Å, and lies 0.6 Å off the site, and one Cu atom has moved 0.7 Å towards the defect's site.", "At a charge of −4 at least one starting structure didn't settle, or rearranged the whole cell, and is left out. The 4f electrons of Nd are held in the core, so any band edge, level or trapping that they would bring is left out. That near the conduction-band bottom, and at so high a charge, (−1/−2) may not lie in the gap at all, given the error of the correction for the cell's size.", "The charge −1 is stable by only 0.03 eV, which is within this method's error, so it may not be stable at all. HSE06 often makes so wide a gap too narrow, by a few tenths of an eV or, in the widest, by over 2 eV, so levels may lie further from one edge or both than is given, and one just inside the true gap may be missed."]}, "run_times": {"this_property": ["Our DFT code, r²SCAN single point (8 atoms, 60 k-points): 7 s on 4 vCPUs (AMD EPYC).", "Our DFT code, HSE06 single point with band energies (8 atoms, 60 k-points, bands at 2 k-points): 55 s on 16 vCPUs (AMD EPYC).", "Our DFT code, r²SCAN single point with band energies (8 atoms, 128 k-points, bands at 4 k-points): 12 s on 4 vCPUs (AMD EPYC).", "Our DFT code, r²SCAN DFPT Γ-point phonons, permittivity and Born charges with their ground state (8 atoms, 96 k-points, further k-points of its own for the field's response): 36 s on 16 vCPUs (AMD EPYC).", "pydefect, finite-size charge corrections, 30 runs: 1 to 3 s each on 4 vCPUs, summing to 63 s.", "Its runs, timed or not, include those on the perfect crystal, and the semilocal search for the defect's structures."]}}